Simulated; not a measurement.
{"formula": "MgCuSn2P4", "space_group": "I-4", "property": "Mössbauer parameters", "of": {"nucleus": "119Sn"}, "method": {"name": "r²SCAN", "program": "dft", "known_error": "In our tests its isomer shifts missed 27 measured ones by 0.12 mm/s on average, and its splittings were typically a quarter off, and too large for tin(II)."}, "notes": ["The parameters are for atoms at rest. Velocities are for the γ ray of 23.87 keV. The splitting has the sign of eQVzz, for the excited level's tabulated quadrupole moment Q of −132 mb (Stone, IAEA, INDC(NDS)-0833, 2021). A site's number counts its element's sites in the structure's order.", "The isomer shift is against CaSnO₃ or SnO₂, from the density at the nucleus by a straight line that is fitted to the measured shifts of 27 sites. How well it ranks similar crystals hasn't been tested.", "Spin–orbit coupling is left out, which can move the gradients at and beside Sn. In our tests it moved some heavy elements' by next to nothing, and Bi's in Bi₂Se₃ by over half.", "The remaining notes are on the crystal's structure and ground state.", "r²SCAN puts grey tin, the reference for Sn, about 0.1 eV per atom too far below white tin, the metal (against the real difference in Mehl et al., arXiv:2010.07168). So a metal's formation energy can be about 0.1 eV too high for each Sn atom, as our fit to measured intermetallics also finds, with a wide scatter. That changes its energy above the hull only where elemental Sn is a competing phase."], "structure": {"cell": {"a": 5.692, "c": 11.374}, "sites": [["Mg", "2a", 0, 0, 0], ["Cu", "2c", 0, 0.5, 0.25], ["Sn", "2b", 0, 0, 0.5], ["Sn", "2d", 0, 0.5, 0.75], ["P", "8g", 0.2311, 0.269, 0.1333]], "relaxed_in": "r²SCAN", "starting_structure": "a calculated one from the Open Quantum Materials Database"}, "values": {"sites": {"Sn1": {"isomer_shift_mm_per_s": 1.7, "quadrupole_splitting_mm_per_s": 0.16, "Vzz_1e21_V_per_m2": -1.93, "asymmetry": 0, "Vzz_axis": "along c"}, "Sn2": {"isomer_shift_mm_per_s": 1.72, "quadrupole_splitting_mm_per_s": -0.14, "Vzz_1e21_V_per_m2": 1.66, "asymmetry": 0, "Vzz_axis": "along c"}}, "mean_isomer_shift_mm_per_s": 1.71}, "ground_state": {"method": "r²SCAN", "program": "dft", "energy_above_hull_meV_per_atom": 90, "magnetic_order": "none"}, "notes_on_the_results": {"notes": ["By Löwdin's projections, Sn1's valence shell holds 1.27 s and 2.23 p electrons, of which the p orbital along the axis of Vzz holds 0.74 electrons, and the two across it 0.74 each on average; Sn2's valence shell holds 1.28 s and 2.21 p electrons, of which the p orbital along the axis of Vzz holds 0.75 electrons, and the two across it 0.73 each on average. These counts move charge from anions to cations, so they compare only between sites with like neighbours, and to about 0.03 electron. In our tests an imbalance of under 0.2 electron followed the gradient poorly. In a few test crystals an s electron was worth about +3.6 mm/s of shift, and a p electron −0.4."]}, "run_times": {"this_property": ["r²SCAN single point with electric field gradients, 2 runs (8 atoms): 15 s (2,000 k-points) and 17 s (1,024 k-points) on 16 vCPUs.", "r²SCAN single point (8 atoms, 432 k-points): 49 s on 4 vCPUs (Intel Xeon).", "Together these used 12 vCPU-minutes."]}}